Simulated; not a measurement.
{"material": "amorphous Si₆₁Y₃₉ oxide", "family": "silicate, aluminate and oxynitride glasses", "design": {"Al": 0, "Mg": 0, "Sr": 0, "La": 0, "Y": 39, "Sc": 0, "Ta": 0, "Ti": 0, "nitrogen": 0}, "nominal_atomic_percent": {"Si": 21.75, "Y": 13.9, "O": 64.35}, "method": "A learned potential (a NEP fitted to r²SCAN) cooled 16 melts of about 402 atoms from 3888 K at 7 K/ps in LAMMPS. Anions were kept from pairing in the melts, and any percentage of N in the name is of the anions. The densities and neighbours are the potential's, at 300 K, over the 16 that stayed amorphous. The mean coordination counts the anions around a cation, which lie within 2.1 Å of Si and 3 Å of Y. The neighbours are counted in the same way. The rest are means over small cells, which the potential quenched faster. r²SCAN in the DFT code relaxed the atoms without spin, in a cell whose volume the potential had set, and HSE06 was run on the result. A gap lies between a cell's highest filled and lowest empty levels at Γ, so tail and defect states count. The formation energy is from the elements' crystals and O₂ and N₂ molecules, with no correction. The quench is many orders of magnitude faster than any real melt's, and the glass has no hydrogen or pores, so a deposited film may be denser or lighter. This composition may crystallise or unmix when it is really melted.", "check_against_measurements": {"summary": "This method's density was compared with 56 measurements on bulk silicate, aluminate and oxynitride glasses, of which 23 were new after the potential's last refit. It was 4% low on average and 11% low at worst, in the only glass with Ta, and a change between two glasses was off by 3.7% (root mean square). Only one glass had Ti, and every one with nitrogen also had Mg, Sr, Sc, Y or La. The number density is the same quantity over the known mean mass, so it has the same errors. No deposited film was compared, and nor was any gap, formation energy or coordination number.", "properties": {"density": {"bar": "met", "least_change_taken_as_resolved": "8%"}, "number density": {"bar": "met", "least_change_taken_as_resolved": "8%"}}}, "density_g_per_cm3": {"mean": 3.441, "standard_error": 0.013}, "atoms_per_nm3": {"mean": 72.022, "standard_error": 0.279}, "mean_coordination": {"mean": 4.994, "standard_error": 0.012}, "formation_energy_ev_per_atom": {"mean": -3.246, "standard_error": 0.011}, "r2scan_gap_ev": {"mean": 4.768, "standard_error": 0.131}, "hse06_gap_ev": {"mean": 5.841, "standard_error": 0.133}, "each_glass_density_g_per_cm3": [3.315, 3.398, 3.465, 3.462, 3.508, 3.463, 3.464, 3.527, 3.448, 3.456, 3.412, 3.456, 3.449, 3.375, 3.384, 3.477], "neighbours": {"Si": {"O": {"number": 4.004, "distance_angstrom": 1.634}}, "Y": {"O": {"number": 6.54, "distance_angstrom": 2.369}}}, "small_cells": {"asked": 6, "relaxed": 6, "with_hse06": 6, "whose_relaxation_ended_early": 0, "with_crystalline_order": 0}, "run_times": ["a learned potential's quench at 7 K/ps in LAMMPS, 4 melts to a run, 4 runs (401 atoms): 2,940 to 3,032 s each on 4 vCPUs (Intel Xeon).", "a learned potential's quench of 6 small cells in LAMMPS (84 atoms): 239 s on 4 vCPUs (AMD EPYC).", "r²SCAN relaxation, 6 runs (76 to 84 atoms): 19 to 75 s each on 16 vCPUs (AMD EPYC, Intel Xeon).", "r²SCAN single point, 6 runs (76 to 84 atoms): 7 to 18 s each on 16 vCPUs (AMD EPYC, Intel Xeon).", "HSE06 single point, 6 runs (76 to 84 atoms): 10 to 42 s each on 16 vCPUs (AMD EPYC, Intel Xeon)."]}